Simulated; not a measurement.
{"formula": "In8Sb", "space_group": "I4/mmm", "property": "orbital make-up of the electronic states", "method": {"name": "r²SCAN, with Löwdin's projections of the states", "program": "our DFT code", "known_error": "In our tests on 61 crystals, our DFT code and VASP agreed within 0.05 eV on a centre and 1 point on a share nine times in ten, but another choice of orbitals often changes a share by 10 to 60% of itself, and typically moves a centre by 0.1 eV, or by 0.3 for an early metal's d and 0.7 for a metal's p."}, "notes": ["Our DFT code projects the states on free atoms' orbitals, made orthogonal by Löwdin's method, and our own script averages over energy, so counts and shares are approximate.", "A shell's centre is the mean energy of the middle 80% of its filled states, over all its element's atoms, and its marks are the means around their 10% and 90% points. Its count includes its share of the bonds, so a formally empty shell has one too.", "Energies are from the Fermi level, and states are counted down to −17 eV. A shell may have gaps between its marks, so its centre is a mean and needn't be a level. Weight in a distant band can pull a mark far out, and the centre too.", "Densities of states are of both spins, and are converged to about 5%, except beside narrow peaks and in dips. Those at the Fermi level are averaged over about 0.1 eV, so beside a steep edge they take in its tail.", "The rest of the states lies in shells that aren't named, such as most elements' outer s, or in no orbital, as between the atoms.", "These states are calculated without spin–orbit coupling, which would split In 5p and Sb 5p."], "values": {"filled_shells": {"In 5s": {"electrons_per_atom": 1.3, "centre_eV": -4.55, "lower_mark_eV": -8.1, "upper_mark_eV": -1.1}, "In 5p": {"electrons_per_atom": 1.7, "centre_eV": -3.62, "lower_mark_eV": null, "upper_mark_eV": -0.6}, "Sb 5s": {"electrons_per_atom": 1.7, "centre_eV": -8.86, "lower_mark_eV": -10.6, "upper_mark_eV": -3.2}, "Sb 5p": {"electrons_per_atom": 3.1, "centre_eV": -2.95, "lower_mark_eV": -6.7, "upper_mark_eV": -0.7}}, "states_at_the_fermi_level_per_eV_per_atom": 0.46, "mean_states_per_eV_per_atom_in_ranges_from_the_fermi_level": {"−1.5 to 0 eV": 0.45, "−0.3 to 0 eV": 0.42, "0 to 0.3 eV": 0.47, "0 to 1.5 eV": 0.48}, "shares_at_the_fermi_level_percent": {"In 5p": 62, "In 5s": 23, "Sb 5p": 11, "Sb 5s": 2, "the rest": 3}, "states_at_the_fermi_level_per_eV_per_atom_of_its_element": {"In 5s": 0.12, "In 5p": 0.32, "Sb 5s": 0.085, "Sb 5p": 0.46}}, "structure": {"cell": {"a": 9.422, "c": 5.456}, "sites": [["In", "8h", 0.3348, 0.3348, 0], ["In", "8i", 0.3328, 0, 0], ["Sb", "2a", 0, 0, 0]], "relaxed_in": "r²SCAN", "starting_structure": "a calculated one from the Alexandria database"}, "ground_state": {"method": "r²SCAN", "program": "our DFT code", "energy_above_hull_meV_per_atom": 95, "magnetic_order": "none"}, "notes_on_the_results": {"notes": ["Part of In 5p lies far down, among the s bands, which pull its lower mark down to −8.3 eV, so that isn't given as a value.", "Within 1.5 eV of the Fermi level the density of states, per eV and atom and averaged over about 0.1 eV, is highest (0.55) at the upper end of that range. Within 1.5 eV of the Fermi level it is lowest (0.40) at −0.20 eV."]}, "run_times": {"this_property": ["Our DFT code, r²SCAN single point with density of states (9 atoms, 8×8×8 k-mesh, 14×14×14 k-mesh for the density of states): 29 s on 16 vCPUs (AMD EPYC)."]}}